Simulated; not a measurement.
{"material": "Pm-3n Nb₃Te(111) on Pnma TiSi(001)", "family": "joints between two conductors", "design": {"substrate": "TiSi", "film": "Nb3Te", "fit": 1}, "method": "One abrupt interface between two stoichiometric slabs in vacuum, at 0 K, with the film strained to the substrate. Indices are on the axes of each space group's standard setting. Each crystal was relaxed beforehand in r²SCAN+rVV10 in VASP. The learned potential PET-MAD ranked its faces and endings, and with D3 chose the arrangement, and but for magnetic metals and some other magnets set the film's thinning and inner displacements and each slab's far face, which DFT holds as they are. r²SCAN+rVV10 in our DFT code (PAW, 480 eV, dipole correction) relaxed up to 6 Å on each side of the interface, and the same atoms of each slab alone, for up to three pairs of endings. The values are those of the pair with the highest work of separation less the cost of its two cuts, which is the potential's less what the bare slabs gain in DFT.", "check_against_measurements": {"summary": "The works were compared with published values for 30 pairs. The 6 pairs of solid elements, whose values rest on estimated surface energies, were 0.27 J/m² off (root mean square), but the 24 of a metal on a carbide, nitride or boride, mostly measured as liquid drops and then raised by 28% (the median by which the solid metals' calculated surface energies exceed their liquids' measured surface tensions), were 1.3 J/m² too high on average, and their differences hardly beat predicting none (1.15 against 1.26 J/m²). The work functions of 41 faces, nearly all of elements, were 0.31 eV off, and 0.11 eV too low on average. Works between other compounds, and the distance, are unchecked. About a fifth of the library was added after this comparison: most of its magnets, ordered alloys and semimetals, every crystal of over 24 atoms, and those with Pr, Nd or a noble gas.", "properties": {"work of separation": {"bar": "missed, with an error in a change of 1.18 J/m², against a bar of 0.45 and 1.44 for predicting no change", "least_change_taken_as_resolved": "1.45 J/m²"}, "contact potential": {"bar": "missed, with an error in a change of 0.41 eV, against a bar of 0.30 and 0.82 for predicting no change", "least_change_taken_as_resolved": "0.45 eV"}}}, "warnings": ["Nothing tests how far the two crystals would react in time, or whether this interface could be grown. Other faces, endings or oxygen contents can give very different values."], "caution": "Some of these results are doubtful; see the notes after them.", "substrate": {"formula": "TiSi", "space_group": "Pnma", "lattice_lengths_A": [6.5, 3.627, 4.988], "face": "(001)", "cells_in_the_ending": 1, "outer_planes_before_relaxing": "TiSi, TiSi at 1.2 Å, TiSi at 2.5 Å", "on_the_relaxed_bare_face": "each element's outermost atom lies at a depth of 0.0 Å for Si and 0.1 Å for Ti", "bare_work_function_eV": 3.98}, "film": {"formula": "Nb3Te", "space_group": "Pm-3n", "lattice_lengths_A": [5.254, 5.254, 5.254], "face": "(111)", "cells_in_the_ending": 1, "outer_planes_before_relaxing": "Nb₃, Te at 0.8 Å, Nb₃ at 1.5 Å, Te at 2.3 Å", "on_the_relaxed_bare_face": "each element's outermost atom lies at a depth of 0.0 Å for Nb and 0.5 Å for Te", "note": "The lattice lengths are the unstrained crystal's, and the bare levels the strained film's.", "bare_work_function_eV": 3.66}, "fit": "1 cell of Nb₃Te(111) on 2 of TiSi(001), with [1-10] along [010], in 47.1 Å² and 72 atoms; the film is strained by +1.0% and −2.4% in the plane and +0.7% along its normal", "values": {"work_of_separation_J_per_m2": 3.61, "shortest_distance_across_A": 2.43, "contact_potential_eV": -0.32}, "standard_errors": {}, "definitions": {"work_of_separation_J_per_m2": "The energy to part the interface into two relaxed slabs, with the film still strained.", "shortest_distance_across_A": "The shortest distance between an atom of the substrate and one of the film.", "contact_potential_eV": "The film's work function less the substrate's, on the bare faces that join."}, "search": ["the learned potential PET-MAD, with D3's dispersion, relaxed 32 placings of 2 pairs of endings, and has a work of separation of 4.06 J/m² for this one", "TiSi ends, before relaxing and in one cell of its face, in TiSi, TiSi at 1.2 Å, TiSi at 2.5 Å", "Nb₃Te ends, before relaxing and in one cell of its face, in Nb₃, Te at 0.8 Å, Nb₃ at 1.5 Å, Te at 2.3 Å"], "other_endings": ["in the same DFT with Nb₃Te ending in Te, Nb₃ at 0.8 Å, Te at 1.5 Å, Nb₃ at 2.3 Å, which ranks 1.11 J/m² behind: contact potential −0.07 eV and work of separation 2.52 J/m², with a bare work function of 3.91 eV for Nb₃Te and Nb–Si nearest across (its joined cell's furthest atom, of Nb, moved 0.54 Å)"], "bonding": "shortest distance across 2.43 Å (Nb–Si, the film's atom first); contacts within 1.17 times their covalent radii and 0.7 Å of both atoms' shortest: Nb–Si 19.1 per nm² at 2.43–3.02 Å, Nb–Ti 19.1 per nm² at 2.67–3.38 Å, Te–Ti 2.1 per nm² at 2.74 Å", "structure": {"cell_A": [[-7.254, 0.0, 0.0], [-3.627, -6.5, 0.0], [0.0, 0.0, 38.4]], "symbols": "Ti Si Si Ti Ti Si Si Ti Ti Si Si Ti Ti Si Si Ti Ti Si Si Ti Ti Si Si Ti Ti Si Si Ti Ti Si Si Ti Ti Si Si Ti Ti Si Si Ti Te Nb Nb Nb Te Nb Nb Nb Te Nb Nb Nb Te Nb Nb Nb Te Nb Nb Nb Te Nb Nb Nb Te Nb Nb Nb Te Nb Nb Nb", "substrate_atoms": 40, "positions_from_the_learned_potential_A": [[-6.35, -4.59, 7.31], [-4.53, -6.28, 7.21], [-4.54, -2.95, 8.14], [-6.35, -1.12, 8.37], [-4.54, -5.34, 9.66], [-6.35, -3.52, 9.7], [-6.35, -0.29, 10.77], [-4.53, -2.1, 10.82], [-6.35, -4.39, 12.11], [-4.53, -6.21, 12.19], [-4.53, -2.96, 13.24], [-6.35, -1.16, 13.31], [-4.54, -5.35, 14.59], [-6.34, -3.54, 14.67], [-6.34, -0.27, 15.7], [-4.54, -2.13, 15.86], [-6.3, -4.38, 17.09], [-4.56, -6.24, 17.15], [-4.56, -2.99, 18.42], [-6.33, -1.15, 18.13], [-2.72, -4.59, 7.31], [-8.16, -6.28, 7.21], [-8.16, -2.95, 8.14], [-2.72, -1.12, 8.37], [-8.16, -5.34, 9.66], [-2.72, -3.52, 9.7], [-2.72, -0.29, 10.77], [-8.16, -2.1, 10.82], [-2.72, -4.39, 12.11], [-8.16, -6.21, 12.19], [-8.16, -2.96, 13.24], [-2.72, -1.16, 13.31], [-8.15, -5.35, 14.58], [-2.72, -3.55, 14.67], [-2.73, -0.31, 15.71], [-8.16, -2.09, 15.75], [-2.81, -4.42, 17.08], [-8.14, -6.19, 17.13], [-8.22, -3.08, 18.03], [-2.69, -1.23, 18.32], [-6.23, -4.61, 31.19], [-1.72, -1.0, 30.28], [-9.09, -3.96, 30.26], [-4.27, -2.35, 30.26], [-6.22, -0.25, 29.78], [-7.06, -6.29, 28.87], [-7.19, -2.97, 28.88], [-4.37, -4.5, 28.87], [-2.59, -2.42, 27.98], [-8.96, -5.13, 27.4], [-5.32, -1.85, 27.38], [-0.76, -0.26, 27.4], [-6.22, -4.58, 26.61], [-3.49, -4.04, 25.83], [-3.49, -0.77, 25.84], [-8.01, -2.4, 25.83], [-6.22, -0.23, 25.08], [-5.32, -2.93, 24.32], [-5.29, -6.17, 24.3], [-8.05, -4.59, 24.37], [-2.6, -2.41, 23.55], [-7.17, -1.85, 22.84], [-3.47, -4.98, 22.72], [-4.44, -0.27, 22.83], [-6.27, -4.63, 22.1], [-1.91, -0.84, 21.25], [-2.44, -3.82, 20.07], [-4.38, -2.35, 21.05], [-6.35, -0.21, 20.7], [-7.65, -5.66, 19.61], [-6.92, -2.92, 20.08], [-4.85, -5.21, 19.58]], "relaxed_positions_A": [[-6.35, -4.59, 7.31], [-4.53, -6.28, 7.21], [-4.54, -2.95, 8.14], [-6.35, -1.12, 8.37], [-4.54, -5.34, 9.66], [-6.35, -3.52, 9.7], [-6.35, -0.29, 10.77], [-4.53, -2.1, 10.82], [-6.35, -4.39, 12.11], [-4.53, -6.21, 12.19], [-4.53, -2.96, 13.24], [-6.35, -1.15, 13.32], [-4.53, -5.35, 14.61], [-6.34, -3.53, 14.68], [-6.34, -0.29, 15.72], [-4.53, -2.13, 15.87], [-6.3, -4.37, 17.09], [-4.56, -6.23, 17.2], [-4.55, -2.99, 18.46], [-6.32, -1.14, 18.19], [-2.72, -4.59, 7.31], [-8.16, -6.28, 7.21], [-8.16, -2.95, 8.14], [-2.72, -1.12, 8.37], [-8.16, -5.34, 9.66], [-2.72, -3.52, 9.7], [-2.72, -0.29, 10.77], [-8.16, -2.1, 10.82], [-2.72, -4.39, 12.11], [-8.16, -6.21, 12.19], [-8.16, -2.96, 13.24], [-2.72, -1.15, 13.32], [-8.15, -5.36, 14.6], [-2.72, -3.54, 14.69], [-2.72, -0.3, 15.73], [-8.16, -2.1, 15.78], [-2.8, -4.41, 17.09], [-8.14, -6.21, 17.15], [-8.22, -3.11, 18.09], [-2.69, -1.23, 18.35], [-6.27, -4.62, 31.26], [-1.76, -1.02, 30.36], [-9.13, -3.97, 30.34], [-4.31, -2.37, 30.34], [-6.26, -0.26, 29.86], [-7.1, -6.3, 28.94], [-7.23, -2.98, 28.95], [-4.41, -4.52, 28.94], [-2.63, -2.44, 28.05], [-9.0, -5.15, 27.48], [-5.36, -1.86, 27.46], [-0.81, -0.27, 27.48], [-6.26, -4.59, 26.68], [-3.53, -4.06, 25.9], [-3.53, -0.79, 25.92], [-8.05, -2.42, 25.91], [-6.26, -0.25, 25.16], [-5.36, -2.96, 24.39], [-5.33, -6.18, 24.38], [-8.08, -4.61, 24.44], [-2.62, -2.44, 23.57], [-7.2, -1.84, 22.89], [-3.53, -5.02, 22.8], [-4.44, -0.26, 22.91], [-6.33, -4.61, 22.16], [-1.91, -0.81, 21.31], [-2.42, -3.8, 20.19], [-4.37, -2.34, 21.07], [-6.33, -0.17, 20.75], [-7.62, -5.65, 19.61], [-6.9, -2.88, 20.12], [-4.84, -5.19, 19.63]], "largest_force_eV_per_A": 0.077}, "notes_on_the_results": {"warnings": ["The joined cell has rearranged, moving an atom of Nb in Nb₃Te by 1.4 Å, and another search could end elsewhere."]}, "run_times": ["structure search with the learned potential PET-MAD and D3 (72 atoms): 260 s on 16 vCPUs (AMD EPYC).", "r²SCAN+rVV10 relaxation of a slab in our DFT code, 5 runs (32 to 72 atoms): 57 to 261 s each on 16 vCPUs (AMD EPYC).", "r²SCAN+rVV10 single point of a slab in our DFT code, 5 runs (32 to 72 atoms): 29 to 175 s each on 16 vCPUs (AMD EPYC)."]}